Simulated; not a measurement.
{"material": "amorphous Y₀.₆La₀.₄O₁.₅ on InAs", "family": "amorphous insulators on silicon, germanium and other cubic channels", "design": {"channel": "InAs", "host": "Y", "guest": "La", "share": 0.4, "nitrogen": 0}, "what": "one cell of amorphous Y₀.₆La₀.₄O₁.₅", "formula": "La15Y23O57", "method": "Quenched from the melt with the learned potential PET-MAD, which also gave the vibrations, and relaxed with its cell in r²SCAN (our DFT code). The gap with vibrations is from one snapshot, so its difference from the gap at rest is noisy. A gap is at Γ. It passes over one filled level for every 20 anions, and up to as many empty ones that are spread over fewer than ten atoms. The optical permittivity is from r²SCAN in VASP.", "check_against_measurements": {"summary": "This method failed its check, against internal photoemission from one group on 12 channels and photoemission from seven groups on silicon. Between channels, a change in the insulator's conduction edge over the channel's valence edge was 0.68 eV off (root mean square), where 0.5 was allowed and predicting no change gives 0.70. A change of insulator was 0.69 eV off for electrons, against 0.64, and 0.87 for holes, against 0.92. Without silica, both were about twice as far off as predicting no change. Against internal photoemission, the conduction edges of insulators other than silica lay 0.5 eV too low on silicon, on average, and 0.5 eV too high on germanium. Barriers for holes were 0.7 eV too high on average, and Al₂O₃'s and HfO₂'s on silicon 0.9 to 2.3 eV too high. Nine of the alloy channels weren't compared, SiGe among them. The channel's gap, which the barrier for electrons subtracts, is unchecked, as are the density, the permittivity and the bonds.", "properties": {}}, "caveats": ["By our own rule, a cell is partly crystallised if its cations' strongest Bragg peak is over half a perfect crystal's. Glassy ones have 0.15 to 0.4 of it, and some lie between.", "The hybrid's gaps of these glasses can miss those of real films by about 2 eV either way. Silica's is 9.9 eV against a measured 8.9 (Afanas'ev and Stesmans, 2000)."], "quench_ps": 14.1, "partly_crystallised": false, "density_g_cm3": 5.283, "optical_permittivity_zz": 3.861, "gap_ev": {"r2scan": 3.91, "hse06": 4.878, "dielectric_dependent_pbe0": 5.691, "dielectric_dependent_pbe0_with_vibrations": 5.57}, "cations": {"La": {"anions_around": 6.133, "median_bond_angstrom": 2.444}, "Y": {"anions_around": 5.783, "median_bond_angstrom": 2.269}}, "largest_force_left_ev_angstrom": 0.041, "structure_from_learned_potential": {"lattice_angstrom": [[11.53, 0.0, 0.0], [0.0, 11.53, 0.0], [0.0, 0.0, 11.53]], "sites_fractional": [["O", 0.2435, 0.9074, 0.8977], ["La", 0.9317, 0.5781, 0.4485], ["O", 0.984, 0.6978, 0.2804], ["O", 0.1179, 0.3344, 0.9479], ["Y", 0.9508, 0.0347, 0.5704], ["O", 0.3814, 0.9907, 0.7064], ["O", 0.3655, 0.6198, 0.2593], ["O", 0.8135, 0.1437, 0.2387], ["O", 0.6344, 0.923, 0.25], ["O", 0.6359, 0.4367, 0.0425], ["O", 0.6315, 0.1803, 0.9947], ["O", 0.2947, 0.1083, 0.2026], ["O", 0.8904, 0.0352, 0.9571], ["Y", 0.7055, 0.28, 0.1446], ["La", 0.206, 0.3392, 0.5621], ["La", 0.3519, 0.9039, 0.5262], ["O", 0.5727, 0.6667, 0.1386], ["Y", 0.4285, 0.8566, 0.8516], ["O", 0.4728, 0.7785, 0.4249], ["O", 0.0698, 0.4266, 0.4193], ["Y", 0.6746, 0.082, 0.3804], ["Y", 0.9844, 0.3952, 0.085], ["Y", 0.2354, 0.9446, 0.094], ["Y", 0.1204, 0.8165, 0.345], ["O", 0.6229, 0.3983, 0.7576], ["Y", 0.9059, 0.6426, 0.7948], ["O", 0.3363, 0.431, 0.4388], ["O", 0.5764, 0.4371, 0.2743], ["O", 0.027, 0.9851, 0.2745], ["O", 0.0926, 0.6938, 0.8339], ["Y", 0.4338, 0.2915, 0.3306], ["La", 0.9263, 0.2789, 0.3752], ["O", 0.116, 0.5423, 0.0987], ["Y", 0.9839, 0.6848, 0.074], ["O", 0.5686, 0.1815, 0.2477], ["O", 0.0704, 0.8482, 0.0773], ["Y", 0.2356, 0.2391, 0.0812], ["Y", 0.6413, 0.4596, 0.4524], ["O", 0.1939, 0.5045, 0.6884], ["O", 0.587, 0.2746, 0.4817], ["O", 0.4732, 0.6856, 0.9127], ["O", 0.8798, 0.7876, 0.9025], ["Y", 0.7515, 0.2678, 0.6411], ["Y", 0.1537, 0.6824, 0.6463], ["O", 0.8584, 0.2793, 0.0062], ["O", 0.0598, 0.0255, 0.7432], ["Y", 0.7175, 0.0623, 0.8657], ["La", 0.5117, 0.0511, 0.1002], ["Y", 0.462, 0.5124, 0.1105], ["O", 0.8442, 0.4162, 0.2211], ["O", 0.411, 0.8806, 0.0729], ["Y", 0.7612, 0.4278, 0.8926], ["O", 0.8145, 0.4113, 0.5025], ["La", 0.6426, 0.7993, 0.5363], ["Y", 0.3793, 0.619, 0.4674], ["O", 0.1432, 0.9362, 0.4927], ["La", 0.4921, 0.2907, 0.8758], ["O", 0.7199, 0.6063, 0.8307], ["La", 0.4745, 0.1542, 0.6041], ["La", 0.9753, 0.2018, 0.8474], ["O", 0.9602, 0.6779, 0.6152], ["O", 0.5783, 0.7886, 0.7169], ["Y", 0.1792, 0.0879, 0.3602], ["O", 0.8759, 0.3517, 0.7595], ["La", 0.6725, 0.7522, 0.9681], ["Y", 0.0355, 0.8998, 0.8931], ["La", 0.2443, 0.0902, 0.811], ["La", 0.8256, 0.8533, 0.2759], ["La", 0.1993, 0.5077, 0.2812], ["O", 0.5481, 0.5851, 0.551], ["O", 0.8038, 0.7165, 0.1262], ["O", 0.3364, 0.7321, 0.6312], ["O", 0.3223, 0.1808, 0.4522], ["La", 0.5271, 0.5866, 0.7524], ["O", 0.6115, 0.1658, 0.7459], ["O", 0.1224, 0.0885, 0.0041], ["Y", 0.461, 0.7893, 0.2351], ["O", 0.3811, 0.4488, 0.9433], ["O", 0.9177, 0.5316, 0.9594], ["O", 0.065, 0.1779, 0.4927], ["O", 0.3342, 0.3734, 0.1863], ["La", 0.1979, 0.5111, 0.8948], ["O", 0.2818, 0.8826, 0.2861], ["O", 0.8424, 0.1113, 0.7187], ["O", 0.5532, 0.9937, 0.5026], ["O", 0.5933, 0.9375, 0.9287], ["Y", 0.965, 0.0922, 0.1262], ["O", 0.3705, 0.1519, 0.9696], ["O", 0.8163, 0.1568, 0.4914], ["Y", 0.7194, 0.5654, 0.2043], ["O", 0.3342, 0.256, 0.7187], ["O", 0.0659, 0.2503, 0.1982], ["O", 0.7406, 0.6364, 0.3807], ["O", 0.1821, 0.6625, 0.4482], ["O", 0.8162, 0.9118, 0.465]]}, "structure_after_r2scan": {"lattice_angstrom": [[11.5, 0.066, 0.011], [0.066, 12.042, 0.101], [0.011, 0.101, 11.441]], "sites_fractional": [["O", 0.2209, 0.9129, 0.9094], ["La", 0.9374, 0.5709, 0.4464], ["O", 0.9886, 0.7024, 0.2841], ["O", 0.1171, 0.3303, 0.9569], ["Y", 0.9246, 0.0517, 0.5827], ["O", 0.3858, 0.9914, 0.7276], ["O", 0.3752, 0.5922, 0.2571], ["O", 0.82, 0.1589, 0.2461], ["O", 0.6705, 0.9347, 0.2408], ["O", 0.6465, 0.4404, 0.0484], ["O", 0.6194, 0.19, 0.0053], ["O", 0.2887, 0.0857, 0.207], ["O", 0.8779, 0.052, 0.9685], ["Y", 0.7022, 0.2856, 0.1507], ["La", 0.2098, 0.3342, 0.5652], ["La", 0.3953, 0.8748, 0.5657], ["O", 0.5713, 0.6576, 0.1296], ["Y", 0.4147, 0.8793, 0.888], ["O", 0.4658, 0.7703, 0.3999], ["O", 0.0715, 0.4203, 0.4221], ["Y", 0.6896, 0.0699, 0.3756], ["Y", 0.9805, 0.3991, 0.0888], ["Y", 0.2078, 0.9391, 0.1039], ["Y", 0.1324, 0.8026, 0.359], ["O", 0.618, 0.4096, 0.7645], ["Y", 0.9069, 0.6542, 0.7954], ["O", 0.3355, 0.4303, 0.4419], ["O", 0.5831, 0.4232, 0.2703], ["O", 0.0536, 0.9854, 0.2673], ["O", 0.0941, 0.6661, 0.8436], ["Y", 0.4438, 0.2974, 0.3435], ["La", 0.9262, 0.2815, 0.3828], ["O", 0.1168, 0.5345, 0.1019], ["Y", 0.0015, 0.6829, 0.0774], ["O", 0.57, 0.1793, 0.26], ["O", 0.0253, 0.8608, 0.0739], ["Y", 0.2312, 0.2284, 0.093], ["Y", 0.6496, 0.4598, 0.4451], ["O", 0.1881, 0.4838, 0.6947], ["O", 0.5755, 0.2928, 0.5005], ["O", 0.4908, 0.7219, 0.8951], ["O", 0.8686, 0.8118, 0.8627], ["Y", 0.7366, 0.2812, 0.6475], ["Y", 0.1593, 0.6534, 0.6532], ["O", 0.8551, 0.2894, 0.0107], ["O", 0.0491, 0.045, 0.7457], ["Y", 0.7052, 0.08, 0.8776], ["La", 0.5023, 0.0595, 0.1153], ["Y", 0.4714, 0.4962, 0.1154], ["O", 0.8472, 0.4206, 0.2293], ["O", 0.4014, 0.8961, 0.0808], ["Y", 0.7576, 0.443, 0.8918], ["O", 0.8182, 0.4106, 0.5072], ["La", 0.6602, 0.7876, 0.4822], ["Y", 0.3838, 0.609, 0.4615], ["O", 0.2161, 0.9267, 0.47], ["La", 0.4823, 0.297, 0.8691], ["O", 0.7203, 0.6184, 0.8292], ["La", 0.4737, 0.1436, 0.5995], ["La", 0.9667, 0.2165, 0.852], ["O", 0.9674, 0.6661, 0.6141], ["O", 0.5773, 0.7869, 0.6497], ["Y", 0.188, 0.0825, 0.3777], ["O", 0.8679, 0.3573, 0.7639], ["La", 0.679, 0.7669, 0.963], ["Y", 0.0072, 0.9275, 0.8966], ["La", 0.238, 0.0921, 0.8174], ["La", 0.8578, 0.8669, 0.2475], ["La", 0.204, 0.4943, 0.2822], ["O", 0.5517, 0.5774, 0.5381], ["O", 0.8144, 0.7195, 0.1185], ["O", 0.344, 0.6936, 0.6362], ["O", 0.3231, 0.1935, 0.4543], ["La", 0.5298, 0.6065, 0.7405], ["O", 0.5989, 0.1786, 0.7495], ["O", 0.1137, 0.0949, 0.0088], ["Y", 0.4338, 0.7612, 0.2132], ["O", 0.3935, 0.4668, 0.9391], ["O", 0.9076, 0.5424, 0.9742], ["O", 0.0575, 0.164, 0.4964], ["O", 0.3382, 0.359, 0.1866], ["La", 0.1993, 0.4976, 0.9014], ["O", 0.2413, 0.7914, 0.2174], ["O", 0.8278, 0.1283, 0.7297], ["O", 0.5548, 0.9923, 0.492], ["O", 0.5922, 0.9476, 0.9349], ["Y", 0.9656, 0.1068, 0.1345], ["O", 0.3646, 0.1572, 0.973], ["O", 0.8023, 0.1663, 0.4992], ["Y", 0.7307, 0.5695, 0.189], ["O", 0.3325, 0.2456, 0.7186], ["O", 0.0632, 0.2553, 0.2017], ["O", 0.7446, 0.6207, 0.3738], ["O", 0.1826, 0.6472, 0.4522], ["O", 0.8279, 0.9279, 0.4505]]}, "run_times": ["r²SCAN and HSE06 on the channel's crystal in our DFT code (8 atoms): 52 s on 16 vCPUs (AMD EPYC).", "melt, quench and vibrations of the glass with PET-MAD, 6 runs (95 atoms): 1,734 to 2,114 s each on 4 vCPUs (AMD EPYC).", "r²SCAN relaxation of the glass in our DFT code, 6 runs (95 atoms): 116 to 530 s each on 16 vCPUs (AMD EPYC, Intel Xeon).", "levels of the glass in our DFT code, once with HSE06 and twice with dielectric-dependent PBE0, 6 runs (95 atoms): 254 to 1,457 s each on 16 vCPUs (AMD EPYC, Intel Xeon).", "melt and quench of the insulator on the channel with PET-MAD, 10 runs (245 atoms): 675 to 1,575 s each on 16 vCPUs (AMD EPYC, Intel Xeon).", "r²SCAN relaxation of the stack in our DFT code, 10 runs (245 atoms): 369 to 1,183 s each on 16 vCPUs (AMD EPYC, Intel Xeon)."]}